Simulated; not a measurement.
{"material": "amorphous SiO₂/largely crystalline HfO₂ with an oxide layer of 75% Al and 25% Hg", "family": "dipole layers between amorphous silica and largely crystalline hafnia", "design": {"dopant": "Al", "codopant": "Hg", "share": 25}, "added_cations_1e14_per_cm2": {"Al": 5.44, "Hg": 1.81}, "method": "Learned potentials made this structure. NEP89 quenched the two films, and PET-MAD relaxed them, and then, with every mass set to 25 u, melted the middle of the stack at 5000 K, held it at 3200 K for 4.5 ps, cooled it to 1400 K in 9 ps and then to 100 K, and relaxed it. r²SCAN at 500 eV (PAW, Γ point, dipole correction) then relaxed it for up to 12 steps, towards 0.12 eV/Å. Atoms tagged 0 stayed where the potentials put them, and those tagged 2 moved as one body. The undoped stacks' and crystalline oxides' values were calculated beforehand in the DFT code, with the same PAW files. A threshold shift is the vacuum step of a blank, which is the same stack with a layer of HfO₂, less this stack's.", "check_against_measurements": "This method missed its check: for six elements, differences between mean shifts were 0.32 V off, where 0.25 was allowed and predicting no change gives 0.44. That supports a large change's direction, and not its size. The other quantities are unchecked. Measured with Al alone, in other stacks: +40 mV for each 10¹⁴/cm² (Suarez-Segovia et al., IEEE Electron Device Letters), and +0.12 V for 0.56 nm of its oxide (Zheng et al., IEEE Transactions on Electron Devices, 2022). No measured shift was compared for Hg.", "limits": "There is no silicon channel, gate metal or fixed charge, and the layer was put at the interface by hand. The potentials have no explicit long-range electrostatics. PET-MAD's energies favour large dipoles more than r²SCAN's do, so it probably exaggerates differences between layers. The slab's free faces can set its gap. The melt's height is fixed by an assumed volume for each oxide, which the added thickness mostly repeats.", "note": "This is one small glass. Its step scatters from glass to glass by 0.6 to 1.2 V, depending on the layer, so only the mean of many is a prediction. A state's shares are as the DFT code divides it among the atoms, and another division would give other shares.", "zero_of_the_shifts": "The blank only adds HfO₂ to HfO₂, which should shift nothing, yet its vacuum step lies 0.26 ± 0.05 V from that of the stack with no layer, for an unknown cause. So the zero of these shifts is unsure by about that much, and those from the blank were mostly more negative than the measured ones.", "threshold_shift_of_all_cells_V": {"mean": -0.363, "standard_error": 0.088, "cells": 101, "mean_from_the_stack_with_no_layer": -0.082}, "r2SCAN": {"vacuum_step_hafnia_less_silica_eV": -0.691, "slab_gap_eV": 2.591, "highest_filled_state_shares": {"O": 0.95, "Si": 0.0, "Hf": 0.05, "Al": 0.0, "Hg": 0.0}, "lowest_empty_state_shares": {"O": 0.48, "Si": 0.04, "Hf": 0.01, "Al": 0.01, "Hg": 0.46}, "threshold_shift_V": -0.928, "largest_force_left_eV_per_angstrom": 2.145, "dopants": {"Al": {"effective_coordination_number": 4.71, "oxygen_bond_angstrom": 1.852, "share_of_its_oxygens_on_Si": 0.48, "share_of_its_oxygens_on_Hf": 0.65}, "Hg": {"effective_coordination_number": 2.69, "oxygen_bond_angstrom": 2.098, "share_of_its_oxygens_on_Si": 0.8, "share_of_its_oxygens_on_Hf": 0.6}}, "Si_O_Si_bridges": 37, "oxygens_on_one_Si": 22, "O_O_bonds": 0}, "structure_from_the_learned_potentials": {"cell_angstrom": [10.5, 10.5, 29.0], "elements": "O O O O O O Si Si O Si Si O Si Si O O O Si O O O O O Si O Si O O O O O O Si O O Si Si Si O Si O O O O Si O O O Si O O Si Si Si O Si O O O Si O Si O O O Si O O O Si O O O Hf O Hf O O Hf O O O O O Hf Hf O O O O O O Hf O Hf O O O O Hf O O O O O O Hf Hf Hf Hf O O Hf O O O Hf Hf O O O Hf O O O Hf Hf Hf O Hf O O O Hf Hf O O Hf O O O O O Hf Al O O O O O Al O O Hg O Al Al Al Al O O Hg O", "tags": "0100101101011100000011111000011001011101100101010000111000100011111111112112211222121222121121121111222111121211222221222121222221211211121121111111111111111111111", "positions_angstrom": [[6.141, 8.973, 7.547], [8.022, 4.936, 13.148], [9.391, 1.949, 9.307], [10.166, 5.298, 6.501], [0.962, 7.785, 10.133], [6.963, 2.756, 8.66], [8.304, 3.219, 9.46], [9.839, 6.681, 16.16], [1.742, 6.793, 5.729], [4.916, 8.567, 10.477], [8.683, 5.002, 7.107], [8.871, 0.366, 11.437], [7.324, 3.654, 12.51], [3.374, 8.899, 15.364], [5.403, 3.307, 6.702], [3.148, 7.397, 7.906], [1.824, 9.548, 8.23], [3.17, 6.574, 6.501], [3.683, 3.306, 8.68], [4.172, 9.455, 9.296], [6.551, 8.512, 10.346], [5.787, 3.623, 13.051], [9.014, 7.201, 10.672], [3.645, 3.265, 10.314], [4.366, 7.044, 10.308], [0.199, 6.823, 6.252], [8.494, 9.266, 6.823], [4.538, 7.1, 5.773], [6.724, 8.22, 5.252], [4.237, 1.899, 10.867], [2.868, 5.036, 12.997], [7.877, 6.436, 6.886], [0.592, 8.653, 8.817], [2.153, 3.621, 10.846], [10.077, 9.801, 9.301], [9.024, 0.414, 9.816], [0.03, 7.109, 11.323], [5.831, 5.93, 17.195], [7.638, 0.006, 9.061], [7.48, 7.415, 11.142], [4.562, 8.91, 12.016], [3.407, 5.007, 6.753], [8.854, 4.558, 8.681], [0.6, 5.608, 11.553], [5.357, 8.448, 6.19], [2.932, 8.163, 16.764], [4.016, 9.436, 6.532], [5.522, 6.322, 13.632], [8.147, 7.855, 6.041], [7.968, 3.675, 6.422], [6.979, 1.038, 6.714], [7.304, 10.127, 7.535], [0.373, 2.482, 14.265], [5.275, 5.734, 10.14], [4.324, 0.157, 17.817], [4.506, 4.257, 7.668], [0.11, 7.644, 7.653], [5.345, 5.358, 8.582], [7.394, 7.753, 12.707], [3.329, 9.028, 7.981], [9.567, 7.525, 5.273], [6.842, 2.643, 7.05], [7.765, 3.517, 10.929], [10.028, 8.152, 16.831], [4.073, 4.376, 15.242], [8.678, 0.882, 12.994], [4.577, 4.498, 10.876], [0.721, 3.422, 12.994], [6.727, 6.006, 10.76], [1.605, 4.473, 12.139], [0.048, 7.905, 12.715], [3.149, 7.626, 14.319], [10.364, 3.553, 23.746], [8.404, 3.732, 16.42], [8.886, 8.015, 19.274], [10.362, 10.243, 22.221], [5.113, 9.125, 21.934], [6.815, 5.499, 20.151], [3.337, 9.089, 18.605], [5.112, 6.403, 21.734], [5.113, 3.873, 21.924], [6.86, 3.554, 23.744], [3.308, 10.451, 20.145], [8.612, 9.128, 21.928], [5.08, 1.349, 19.494], [6.862, 4.992, 22.214], [10.365, 6.359, 23.686], [10.36, 1.11, 23.698], [8.727, 2.991, 18.108], [1.612, 9.123, 21.929], [10.359, 5.39, 20.007], [3.542, 2.618, 19.907], [1.612, 7.651, 23.318], [0.828, 6.193, 15.676], [2.847, 6.041, 15.881], [8.613, 3.878, 21.932], [6.53, 10.125, 19.937], [6.533, 4.701, 16.35], [6.98, 2.281, 15.865], [8.735, 1.615, 19.557], [5.12, 1.152, 21.737], [8.612, 6.406, 21.732], [3.359, 8.799, 23.748], [6.801, 2.224, 19.712], [4.639, 7.79, 19.283], [2.448, 5.307, 17.79], [6.31, 0.384, 15.251], [1.612, 2.404, 23.323], [10.474, 9.321, 18.397], [5.112, 7.652, 23.321], [0.001, 10.426, 20.135], [7.678, 10.469, 13.875], [10.365, 4.99, 22.215], [3.363, 6.356, 23.69], [1.617, 6.4, 21.732], [10.361, 8.8, 23.745], [3.362, 10.237, 22.22], [7.239, 9.041, 18.453], [6.862, 6.36, 23.689], [6.863, 8.801, 23.747], [8.614, 1.158, 21.737], [1.639, 1.506, 19.602], [1.614, 3.871, 21.928], [1.519, 8.019, 19.132], [3.364, 3.551, 23.745], [3.363, 4.989, 22.215], [8.612, 7.656, 23.316], [5.114, 2.406, 23.319], [3.365, 1.109, 23.689], [8.542, 6.088, 19.312], [1.608, 1.151, 21.74], [5.011, 5.153, 18.384], [2.534, 10.232, 15.322], [6.863, 10.243, 22.222], [2.926, 1.402, 16.451], [9.288, 5.597, 17.373], [8.764, 10.483, 18.265], [8.613, 2.405, 23.323], [1.572, 0.055, 17.993], [10.493, 2.49, 19.937], [6.867, 1.111, 23.697], [10.163, 1.085, 13.677], [3.39, 5.298, 20.153], [1.644, 6.106, 19.522], [4.789, 7.939, 13.469], [4.63, 1.603, 15.252], [7.999, 2.318, 13.078], [8.578, 6.594, 15.15], [4.922, 9.228, 14.772], [4.598, 2.752, 17.522], [3.519, 3.84, 18.483], [4.8, 6.693, 16.28], [6.939, 6.908, 17.937], [1.279, 9.534, 12.701], [2.115, 2.629, 17.933], [5.078, 6.163, 19.887], [4.548, 4.768, 13.516], [5.358, 3.173, 15.956], [7.457, 6.408, 13.82], [6.729, 9.744, 16.742], [1.697, 2.184, 15.111], [2.935, 0.75, 11.935], [9.811, 3.22, 15.222]]}, "structure_after_r2SCAN": {"cell_angstrom": [10.5, 10.5, 29.0], "elements": "O O O O O O Si Si O Si Si O Si Si O O O Si O O O O O Si O Si O O O O O O Si O O Si Si Si O Si O O O O Si O O O Si O O Si Si Si O Si O O O Si O Si O O O Si O O O Si O O O Hf O Hf O O Hf O O O O O Hf Hf O O O O O O Hf O Hf O O O O Hf O O O O O O Hf Hf Hf Hf O O Hf O O O Hf Hf O O O Hf O O O Hf Hf Hf O Hf O O O Hf Hf O O Hf O O O O O Hf Al O O O O O Al O O Hg O Al Al Al Al O O Hg O", "tags": "0100101101011100000011111000011001011101100101010000111000100011111111112112211222121222121121121111222111121211222221222121222221211211121121111111111111111111111", "positions_angstrom": [[6.141, 8.973, 7.547], [8.203, 4.827, 13.08], [9.391, 1.949, 9.307], [10.166, 5.298, 6.501], [1.035, 7.794, 10.11], [6.963, 2.756, 8.66], [8.319, 3.205, 9.427], [10.082, 6.651, 15.717], [1.742, 6.793, 5.729], [4.961, 8.61, 10.426], [8.683, 5.002, 7.107], [8.898, 0.315, 11.374], [7.516, 3.524, 12.493], [3.805, 8.678, 15.003], [5.403, 3.307, 6.702], [3.148, 7.397, 7.906], [1.824, 9.548, 8.23], [3.17, 6.574, 6.501], [3.683, 3.306, 8.68], [4.172, 9.455, 9.296], [6.587, 8.511, 10.239], [5.987, 3.405, 13.078], [9.064, 7.311, 10.768], [3.542, 3.325, 10.323], [4.461, 7.04, 10.401], [0.199, 6.823, 6.252], [8.494, 9.266, 6.823], [4.538, 7.1, 5.773], [6.724, 8.22, 5.252], [3.845, 1.916, 11.037], [2.897, 5.062, 13.052], [7.877, 6.436, 6.886], [0.592, 8.653, 8.817], [2.134, 3.989, 10.778], [10.077, 9.801, 9.301], [9.035, 0.413, 9.773], [0.096, 7.319, 11.352], [6.064, 5.764, 16.834], [7.638, 0.006, 9.061], [7.498, 7.444, 11.054], [4.686, 9.046, 11.944], [3.407, 5.007, 6.753], [8.854, 4.558, 8.681], [0.615, 5.867, 11.796], [5.357, 8.448, 6.19], [3.126, 8.139, 16.339], [4.016, 9.436, 6.532], [5.688, 6.097, 13.36], [8.147, 7.855, 6.041], [7.968, 3.675, 6.422], [6.979, 1.038, 6.714], [7.304, 10.127, 7.535], [0.624, 2.408, 14.118], [5.343, 5.715, 10.144], [4.568, -0.034, 17.362], [4.506, 4.257, 7.668], [0.11, 7.644, 7.653], [5.345, 5.358, 8.582], [7.223, 7.754, 12.637], [3.329, 9.028, 7.981], [9.567, 7.525, 5.273], [6.842, 2.643, 7.05], [7.793, 3.452, 10.904], [10.329, 8.125, 16.362], [4.282, 4.21, 14.876], [8.924, 0.788, 12.912], [4.656, 4.466, 10.969], [0.712, 3.51, 12.923], [6.838, 5.997, 10.659], [1.591, 4.648, 12.174], [0.071, 8.379, 12.542], [3.545, 7.495, 13.924], [10.677, 3.221, 23.367], [8.63, 3.598, 16.264], [9.309, 7.684, 18.826], [10.675, 9.912, 21.841], [5.426, 8.794, 21.554], [7.116, 5.212, 19.766], [3.599, 8.822, 18.241], [5.425, 6.072, 21.355], [5.426, 3.542, 21.545], [7.173, 3.222, 23.364], [3.63, 10.145, 19.754], [8.925, 8.797, 21.548], [5.374, 0.999, 19.216], [7.175, 4.66, 21.835], [10.678, 6.028, 23.306], [10.673, 0.778, 23.318], [8.829, 3.333, 18.144], [1.924, 8.792, 21.55], [10.714, 5.14, 19.574], [3.879, 2.291, 19.455], [1.924, 7.32, 22.938], [1.045, 6.128, 15.184], [3.067, 5.829, 15.419], [8.926, 3.547, 21.552], [6.772, 9.753, 19.598], [6.818, 4.644, 15.851], [7.213, 2.123, 15.729], [9.002, 1.504, 19.279], [5.433, 0.821, 21.357], [8.925, 6.074, 21.352], [3.672, 8.468, 23.368], [7.058, 1.906, 19.357], [4.685, 7.387, 18.949], [2.718, 5.165, 17.357], [6.622, 0.218, 15.142], [1.925, 2.073, 22.943], [10.8, 9.134, 18.038], [5.425, 7.321, 22.941], [0.404, 10.148, 19.774], [8.033, 10.344, 13.842], [10.677, 4.658, 21.835], [3.676, 6.025, 23.31], [1.93, 6.069, 21.352], [10.674, 8.469, 23.365], [3.675, 9.906, 21.84], [7.66, 8.77, 18.181], [7.174, 6.028, 23.309], [7.176, 8.47, 23.367], [8.926, 0.826, 21.357], [1.921, 1.274, 19.28], [1.927, 3.54, 21.548], [1.809, 7.803, 18.701], [3.676, 3.219, 23.365], [3.676, 4.658, 21.835], [8.924, 7.324, 22.937], [5.427, 2.074, 22.939], [3.678, 0.777, 23.31], [8.87, 5.713, 18.926], [1.921, 0.82, 21.36], [5.326, 4.865, 17.98], [2.951, 10.062, 14.634], [7.176, 9.912, 21.842], [3.213, 1.293, 16.276], [9.536, 5.523, 16.861], [9.076, 10.358, 18.024], [8.926, 2.074, 22.944], [1.874, -0.096, 17.568], [10.793, 2.275, 19.571], [7.18, 0.779, 23.317], [10.455, 1.031, 13.452], [3.682, 4.9, 19.728], [1.984, 5.892, 19.162], [5.28, 7.84, 13.146], [4.903, 1.382, 14.789], [8.28, 2.238, 13.048], [8.803, 6.752, 14.741], [5.353, 9.029, 14.567], [4.748, 2.623, 16.961], [3.802, 3.664, 18.114], [4.968, 6.547, 15.999], [7.156, 6.719, 17.622], [1.361, 9.387, 13.466], [2.34, 2.489, 17.59], [5.381, 5.828, 19.526], [4.681, 4.637, 13.139], [5.609, 3.059, 15.429], [7.521, 6.271, 13.694], [7.034, 9.501, 16.545], [2.102, 1.986, 14.642], [3.621, 1.101, 12.938], [10.168, 2.9, 15.307]]}, "run_times": ["melt and quench of 2 cells with the learned potential PET-MAD, 64 runs (163 atoms): 2,232 to 5,127 s each on 4 vCPUs (AMD EPYC, Intel Xeon).", "r²SCAN relaxation, 123 runs (163 atoms): 96 to 1,731 s each on 16 vCPUs (AMD EPYC, Intel Xeon).", "HSE06 single point, 3 runs (163 atoms): 412 to 767 s each on 16 vCPUs (AMD EPYC, Intel Xeon)."]}